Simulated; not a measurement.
{"kind": "the pinning of a ferroelectric domain wall by a point defect", "material": "GaN", "phase": "wurtzite (P6₃mc), whose non-polar parent has flat hexagonal layers. That phase is assumed, and needn't be the stable one, nor switch in practice", "condition": "on its own relaxed lattice", "wall": "180° wall on (10-10), the zigzag inversion boundary IDB*", "defect": "Sc in place of Ga paired with Sc in place of Ga, neutral", "site": "at (0.333, 0.667, 0) and (−0.333, 0.333, −0.5) of the non-polar parent's cell", "method": "Plane-wave PAW DFT at 0 K, with no applied field and no zero-point energy, in our DFT code, whose builds are named with the runs below. The main method is r²SCAN+rVV10, on whose forces the structures were relaxed. The periodic cell has 216 sites and two walls, and is 25 Å long. Its vectors are held at the clean cell's, midway through a step. The defect repeats every 9.5 Å along the wall, one to 99 Å², and every energy is for that area. One wall was put at 4 places, 2.8 Å apart. At each, the defect began on its own site, wherever the switching had carried that, and its diffusion wasn't searched. Deep in a domain the defect lies 8.3 Å or more from either wall. Each time DFT relaxed it, the learned potential PET-MAD then relaxed 11 shaken copies, and DFT tried the lowest other forms that it found, and those from the wall's other places, if any. A wall's stated distance leaves out any slide or lean of under a fifth of a step. At its lowest place, the host's moves and any empty site count from a clean cell whose wall lies only about there, which can shift them by 0.1 Å or more. A climbing elastic band joins each place to the next. It began on the clean wall's path, and on another too where PET-MAD found a lower one from other orders of the moving rows. The wall was held flat, so that all the rows of atoms in one plane reverse together, and PET-MAD proposed the band's steps. A wall that moves row by row meets lower barriers. The values in r²SCAN, PBEsol, LDA and HSE06 are single points on the main method's structures, stretched to each one's own lattice, which tend to agree better than separate relaxations would. Our DFT code's energies are on a shifted 2×2×1 k-mesh, at a cutoff of 540 eV (510 in HSE06). Its search for lower electronic states was on for each of those points, which were closed shells, without spin.", "numerical_checks": "For 55 cases in AlN, GaN and ZnO, a cell of 1.5 or 2 times the area, with longer columns, changed 54 bindings by 0.012 eV on average (7% of their mean size, and 0.15 eV at most, though some under 0.04 eV rose by half or more), and one by 0.22 eV, or 46% (GaN's N vacancy with a charge of +3, which took another form in the wider cell). But the barrier through the defect, less the clean wall's, fell in 46 of the 47 that have one, on average by about 100% of its mean size, and in nine enough to change its sign. For three defects in PbTiO₃, at 2.25 times the area, those two changes were 27% and 87%. For six at HfO₂'s Pbca wall, at twice the area, they were 7% and 104%, and for a charged vacancy the second changed sign. At another of HfO₂'s (010) walls three bindings fell by 8 to 38%, most for a charged vacancy that had held the wall partway through a step. So barriers, and such bindings, hold only for the cell that is named. Other walls of fluorites, and the niobates, hadn't been compared so. In 16 cases VASP's bindings on the same structures differed by 4% on average. Three times as many shaken copies changed none of 15 defects in AlN, HfO₂ and PbTiO₃ by over 1 meV, but shakes can miss a lower form altogether. Only fluorites can have had such starts, and the method says if they did. ", "series": ["The 180° wall on (10-10), the zigzag inversion boundary IDB*, in GaN, on its own relaxed lattice, with a defect at (0.333, 0.667, 0) and (−0.333, 0.333, −0.5) of the non-polar parent's cell, in a supercell of 216 sites, changing the defect"], "lab_check": "No measured barrier or binding energy was found, nor any directly measured wall energy, so those are unchecked. The main method met five of six marks on walls' structure and gap, which were set beforehand. At GaN's (10-10) wall one domain's Ga layers lie 7.5 pm along c from the other's N layers, against a measured 8 ± 1 (7% less), and the wall expands by 4.7 pm, against 0 ± 4, which is the miss (1.7% of the planes' spacing; Labat et al., doi:10.1021/acsnano.5b03857). That plane is lower than (11-20), as is seen. The gap there is unchanged within 0.4%, where luminescence suggests a fall of 0.55% (arXiv:1607.04036). That met its mark only barely, so small changes of a gap shouldn't be trusted. In GaN with 31% Sc, the steps between facing columns are 2% larger for the metals, and 15% smaller for N, than those imaged in a film that its authors modelled at that share (arXiv:2312.08645).", "frame": "The wall lies in the xy plane, with the domain A above it and B below, and a step moves it upwards, so that B grows. From the non-polar parent, A's cations are shifted against its anions towards +x, and B's towards −x, and at a 90° wall both towards +z as well. A row is a line of atoms along x.", "meanings": "The binding energy is how far the lowest of the wall's places lies below the defect deep in the domain that it prefers. It's about zero or negative for a defect that repels the wall. The highest climb is the largest rise from any place to a later one as the wall passes, where steps beyond those calculated are taken to have the clean barrier.", "binding_energy_eV": {"r²SCAN+rVV10": 0.237, "r²SCAN": 0.222, "PBEsol": 0.225, "LDA": 0.257, "HSE06": 0.219}, "energy_deep_in_B_less_that_deep_in_A_eV": {"r²SCAN+rVV10": 0.0, "r²SCAN": 0.0, "PBEsol": 0.0, "LDA": 0.0, "HSE06": 0.0}, "clean_wall's_barrier_eV": {"r²SCAN+rVV10": 3.439, "r²SCAN": 3.418, "PBEsol": 3.305, "LDA": 3.459, "HSE06": 3.425}, "highest_climb_to_pass_the_defect_upwards_and_downwards_eV": {"r²SCAN+rVV10": [3.704, 3.677], "r²SCAN": [3.666, 3.64], "PBEsol": [3.555, 3.53], "LDA": [3.743, 3.716], "HSE06": [3.67, 3.644]}, "agreement": "The methods agree on the sign of the defect's binding energy to the wall, and span 15% of the largest value. The methods agree on the sign of the highest climb to pass the defect, in the harder direction, less the clean wall's barrier, and span 14% of the largest value.", "as_the_wall_passes": {"states": ["defect deep in A", "wall 2.8 Å below the pair's middle", "top of band 1", "wall 0.0 Å above the pair's middle", "top of band 2", "wall 2.8 Å above the pair's middle", "top of band 3", "wall 5.5 Å above the pair's middle", "defect deep in B"], "energies_eV": {"r²SCAN+rVV10": [0.0, 0.009, 3.163, -0.237, 3.16, 0.008, 3.467, 0.005, 0.0], "r²SCAN": [0.0, 0.008, 3.156, -0.222, 3.153, 0.008, 3.444, 0.005, 0.0], "PBEsol": [0.0, 0.002, 3.019, -0.225, 3.016, 0.002, 3.33, 0.004, 0.0], "LDA": [0.0, 0.006, 3.152, -0.257, 3.15, 0.006, 3.486, 0.005, 0.0], "HSE06": [0.0, 0.008, 3.165, -0.219, 3.162, 0.008, 3.451, 0.005, 0.0]}}, "in_r²SCAN+rVV10": {"clean_wall_energy_mJ_per_m2": 343, "single_domain": {"lattice_Å": {"a": 3.177, "c": 5.174}, "change_of_polarisation_as_the_wall_passes_by_Berry_phases_µC_per_cm2": 268.4}, "deep_in_A": {"Sc in place of Ga": {"distances_to_the_nearest_counter_ions_Å": [2.05, 2.05, 2.05, 2.07, 3.21], "Bader_charge": 1.89}, "the second Sc in place of Ga": {"distances_to_the_nearest_counter_ions_Å": [2.04, 2.04, 2.06, 2.07, 3.07], "Bader_charge": 1.89}, "from_the_first_part_to_the_second_Å": [-2.67, 0.0, -1.88], "furthest_move_of_a_host_atom": "N, by 0.15 Å"}, "deep_in_B": {"Sc in place of Ga": {"distances_to_the_nearest_counter_ions_Å": [2.04, 2.04, 2.06, 2.07, 3.06], "Bader_charge": 1.89}, "the second Sc in place of Ga": {"distances_to_the_nearest_counter_ions_Å": [2.05, 2.05, 2.05, 2.07, 3.21], "Bader_charge": 1.89}, "from_the_first_part_to_the_second_Å": [-2.67, 0.0, -1.88], "furthest_move_of_a_host_atom": "N, by 0.15 Å"}, "at_the_lowest_of_the_wall's_places": {"Sc in place of Ga": {"distances_to_the_nearest_counter_ions_Å": [2.04, 2.04, 2.06, 2.1, 3.02], "Bader_charge": 1.89}, "the second Sc in place of Ga": {"distances_to_the_nearest_counter_ions_Å": [2.04, 2.04, 2.06, 2.1, 3.02], "Bader_charge": 1.89}, "from_the_first_part_to_the_second_Å": [-3.04, 0.0, -1.93], "furthest_move_of_a_host_atom": "N, by 0.15 Å"}}, "from_the_last_filled_level_to_the_first_empty_one_on_the_k-mesh_deep_in_A_deep_in_B_and_at_the_lowest_place_eV": {"r²SCAN+rVV10": [3.32, 3.32, 3.31], "HSE06": [4.16, 4.16, 4.14], "with_the_walls_and_no_defect": {"r²SCAN+rVV10": 3.28, "HSE06": 4.11}}, "structure_in_r²SCAN+rVV10": {"about": "The atoms within 3.9 Å of the first-named part of the defect at the lowest of the wall's places, in Å from it.", "atoms": ["Sc 0.000 0.000 0.000", "N -0.546 -1.702 0.985", "N -0.546 1.702 0.985", "N -0.023 0.000 -2.057", "N 2.101 0.000 -0.018", "Ga 1.995 0.000 -1.957", "N -3.018 0.000 0.128", "Ga -2.472 1.641 0.964", "Ga -2.472 -1.641 0.964", "Ga 0.118 -3.200 0.021", "Ga 0.118 3.200 0.021", "Ga 0.138 -1.613 2.780", "Ga 0.138 1.614 2.780", "Ga 2.720 -1.585 0.882", "Ga 2.721 1.585 0.882", "Ga -0.570 -1.641 -2.893", "Ga -0.570 1.641 -2.893", "Sc -3.042 0.000 -1.929", "N -0.508 0.000 3.658", "N 0.057 -3.182 -1.931", "N 0.057 3.182 -1.931", "N 2.085 -1.590 2.733", "N 2.085 1.590 2.733", "N 2.100 -3.178 0.002", "N 2.100 3.179 0.002"]}, "run_times": ["r²SCAN+rVV10 relaxation of the unit cell in our DFT code, with starts or steps proposed by the learned potential PET-MAD, and its Berry phases (4 atoms): 25 s on 8 vCPUs (AMD EPYC).", "r²SCAN+rVV10 relaxations and elastic bands of a clean wall in our DFT code, with starts or steps proposed by the learned potential PET-MAD (36 atoms): 317 s on 8 vCPUs (AMD EPYC).", "r²SCAN+rVV10 single points in our DFT code, with a search for lower electronic states (36 atoms): 57 s on 8 vCPUs (AMD EPYC).", "r²SCAN+rVV10 relaxations and elastic bands of the clean wall in the defect's cell, in our DFT code, with starts or steps proposed by the learned potential PET-MAD (216 atoms): 1,372 s on 32 vCPUs (AMD EPYC).", "r²SCAN+rVV10 relaxations of the defect with the wall at one place, in our DFT code, with starts or steps proposed by the learned potential PET-MAD, 6 runs (216 atoms): 147 to 202 s each on 16 vCPUs (AMD EPYC).", "r²SCAN+rVV10 relaxations in our DFT code, where the defect's forms at the wall's places differed, from each other's: 5 s on 16 vCPUs (AMD EPYC).", "r²SCAN+rVV10 elastic bands of one step of the wall, in our DFT code, with starts or steps proposed by the learned potential PET-MAD, 3 runs (216 atoms): 950 to 1,976 s each on 16 vCPUs (AMD EPYC).", "r²SCAN+rVV10 single points in our DFT code, with a search for lower electronic states, 2 runs (216 atoms): 288 to 1,816 s each on 16 vCPUs (AMD EPYC).", "r²SCAN relaxation of the unit cell in our DFT code, with starts or steps proposed by the learned potential PET-MAD, and its Berry phases (4 atoms): 25 s on 8 vCPUs (AMD EPYC).", "r²SCAN single points in our DFT code, with a search for lower electronic states, 2 runs (216 atoms): 179 to 1,462 s each on 16 vCPUs (AMD EPYC).", "PBEsol relaxation of the unit cell in our DFT code, with starts or steps proposed by the learned potential PET-MAD, and its Berry phases (4 atoms): 22 s on 8 vCPUs (AMD EPYC).", "PBEsol single points in our DFT code, with a search for lower electronic states, 2 runs (216 atoms): 154 to 510 s each on 16 vCPUs (AMD EPYC).", "LDA relaxation of the unit cell in our DFT code, with starts or steps proposed by the learned potential PET-MAD, and its Berry phases (4 atoms): 28 s on 8 vCPUs (AMD EPYC).", "LDA single points in our DFT code, with a search for lower electronic states, 2 runs (216 atoms): 149 to 357 s each on 16 vCPUs (AMD EPYC).", "HSE06 relaxation of the unit cell in our DFT code, with starts or steps proposed by the learned potential PET-MAD (4 atoms): 28 s on 8 vCPUs (AMD EPYC).", "HSE06 single points in our DFT code, with a search for lower electronic states, 2 runs (216 atoms): 109 to 204 s each on one H200."]}